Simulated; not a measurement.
{"material": "amorphous SiO₂/largely crystalline HfO₂ with an oxide layer of 50% P and 50% U", "family": "dipole layers between amorphous silica and largely crystalline hafnia", "design": {"dopant": "U", "codopant": "P", "share": 50}, "added_cations_1e14_per_cm2": {"P": 3.63, "U": 3.63}, "method": "Learned potentials made this structure. NEP89 quenched the two films, and PET-MAD relaxed them, and then, with every mass set to 25 u, melted the middle of the stack at 5000 K, held it at 3200 K for 4.5 ps, cooled it to 1400 K in 9 ps and then to 100 K, and relaxed it. r²SCAN at 500 eV (PAW, Γ point, dipole correction) then relaxed it for up to 12 steps, towards 0.12 eV/Å. Atoms tagged 0 stayed where the potentials put them, and those tagged 2 moved as one body. The undoped stacks' and crystalline oxides' values were calculated beforehand in the DFT code, with the same PAW files. A threshold shift is the vacuum step of a blank, which is the same stack with a layer of HfO₂, less this stack's. In trials with P alone, no chain of bonds joined the silica to the hafnia in 3 of 16 cells. The shift of such a cell is that of two separate faces with the oxide between them, and not of a bonded gate stack.", "check_against_measurements": "This method missed its check: for six elements, differences between mean shifts were 0.32 V off, where 0.25 was allowed and predicting no change gives 0.44. That supports a large change's direction, and not its size. The other quantities are unchecked. No measured shift was compared for P. No measured shift was compared for U.", "limits": "There is no silicon channel, gate metal or fixed charge, and the layer was put at the interface by hand. The potentials have no explicit long-range electrostatics. PET-MAD's energies favour large dipoles more than r²SCAN's do, so it probably exaggerates differences between layers. The slab's free faces can set its gap. The melt's height is fixed by an assumed volume for each oxide, which the added thickness mostly repeats.", "note": "This is one small glass. Its step scatters from glass to glass by 0.6 to 1.2 V, depending on the layer, so only the mean of many is a prediction. A state's shares are as the DFT code divides it among the atoms, and another division would give other shares.", "zero_of_the_shifts": "The blank only adds HfO₂ to HfO₂, which should shift nothing, yet its vacuum step lies 0.26 ± 0.05 V from that of the stack with no layer, for an unknown cause. So the zero of these shifts is unsure by about that much, and those from the blank were mostly more negative than the measured ones.", "threshold_shift_of_all_cells_V": {"mean": -0.467, "standard_error": 0.073, "cells": 119, "mean_from_the_stack_with_no_layer": -0.19}, "r2SCAN": {"vacuum_step_hafnia_less_silica_eV": -1.001, "slab_gap_eV": 1.036, "highest_filled_state_shares": {"Si": 0.03, "O": 0.91, "Hf": 0.0, "U": 0.06, "P": 0.0}, "lowest_empty_state_shares": {"Si": 0.0, "O": 0.1, "Hf": 0.0, "U": 0.89, "P": 0.0}, "threshold_shift_V": 0.605, "largest_force_left_eV_per_angstrom": 0.08, "dopants": {"P": {"effective_coordination_number": 3.92, "oxygen_bond_angstrom": 1.541, "share_of_its_oxygens_on_Si": 0.12, "share_of_its_oxygens_on_Hf": 0.62}, "U": {"effective_coordination_number": 4.23, "oxygen_bond_angstrom": 2.003, "share_of_its_oxygens_on_Si": 0.4, "share_of_its_oxygens_on_Hf": 0.35}}, "Si_O_Si_bridges": 42, "oxygens_on_one_Si": 12, "O_O_bonds": 0}, "structure_from_the_learned_potentials": {"cell_angstrom": [10.5, 10.5, 31.0], "elements": "Si O O Si Si Si Si O O Si Si O Si O O O O O O Si O O Si O O O O Si O Si O Si O O O O O O Si O O O Si O Si O Si Si O Si O Si Si O O Si O O O O O O O Si O Si O O O O O O O O O O Hf O O O O O O Hf Hf O Hf Hf Hf Hf O Hf O O Hf Hf Hf O O O O O O Hf Hf O O O O O O O Hf O O Hf O O O O O Hf O Hf O O O O O O O Hf O Hf O Hf Hf O O O Hf O Hf Hf O O O O O O O O O O U P P P O O O U O O O O U P O O U O O O", "tags": "111001111100101010001101100110101000101010111000011100101001101101110101111211211211111112111211211121221121112122111221211122121221121121112211111111111111111111111111111111", "positions_angstrom": [[0.572, 1.457, 14.496], [3.401, 4.265, 10.423], [4.27, 9.674, 9.597], [3.596, 3.694, 6.411], [5.059, 10.08, 8.231], [8.296, 6.206, 12.694], [9.983, 5.63, 10.272], [10.395, 0.17, 13.81], [10.412, 2.807, 13.915], [2.264, 1.593, 10.998], [6.963, 6.134, 7.998], [6.933, 4.547, 8.289], [0.019, 9.843, 10.853], [4.485, 0.013, 5.02], [6.786, 6.143, 12.14], [4.47, 0.942, 7.534], [1.363, 2.878, 11.372], [0.477, 1.61, 7.678], [4.698, 9.013, 7.083], [1.615, 8.083, 6.87], [0.965, 7.448, 14.734], [10.299, 6.483, 8.986], [4.222, 6.594, 6.364], [9.275, 4.333, 9.542], [7.54, 3.241, 10.739], [10.227, 4.294, 7.02], [6.672, 10.283, 8.397], [7.604, 9.972, 11.956], [5.996, 3.444, 15.592], [5.058, 1.201, 6.017], [9.139, 6.426, 11.346], [3.952, 9.093, 5.619], [9.932, 10.383, 9.456], [4.401, 7.62, 5.083], [2.312, 8.982, 5.66], [0.42, 6.954, 6.797], [0.754, 8.454, 11.087], [8.428, 6.353, 7.296], [3.995, 3.096, 9.425], [5.656, 6.439, 7.106], [4.777, 7.352, 11.18], [4.059, 3.789, 7.958], [3.322, 0.55, 13.403], [2.946, 1.831, 9.555], [7.894, 3.546, 9.176], [4.502, 2.638, 5.567], [7.608, 0.792, 7.498], [0.862, 3.185, 7.495], [8.03, 2.126, 8.37], [6.341, 7.218, 10.972], [3.349, 0.069, 17.109], [1.787, 4.137, 10.439], [9.959, 5.845, 7.536], [2.048, 3.235, 6.394], [9.211, 9.937, 11.793], [10.395, 0.1, 7.931], [6.822, 6.864, 9.454], [1.39, 3.783, 8.921], [3.802, 5.15, 5.762], [7.03, 8.614, 11.373], [3.45, 1.493, 12.098], [8.996, 0.065, 7.069], [10.219, 4.864, 15.61], [6.446, 2.193, 11.261], [0.916, 9.347, 7.67], [10.151, 4.404, 14.105], [5.3, 2.515, 10.167], [6.367, 2.354, 12.921], [6.688, 1.162, 6.182], [0.903, 5.338, 10.951], [2.917, 7.122, 7.278], [3.059, 9.548, 19.526], [1.295, 1.122, 19.075], [3.953, 2.602, 21.624], [6.205, 0.722, 16.359], [6.771, 0.358, 25.98], [2.733, 5.287, 17.113], [0.454, 9.608, 16.005], [8.701, 6.134, 24.34], [0.507, 6.341, 20.75], [0.848, 5.26, 13.415], [9.965, 4.094, 23.598], [3.665, 2.164, 19.102], [10.033, 0.661, 20.033], [9.286, 4.934, 17.322], [6.139, 6.392, 22.996], [4.779, 3.765, 20.0], [8.077, 4.067, 20.405], [0.202, 2.507, 22.646], [5.298, 5.934, 24.849], [10.381, 9.497, 21.089], [5.668, 2.236, 22.954], [8.014, 10.492, 20.598], [3.611, 9.526, 24.808], [4.966, 6.998, 21.421], [10.325, 5.995, 22.897], [7.637, 7.712, 23.633], [6.43, 2.986, 21.083], [7.481, 5.519, 16.891], [9.697, 3.945, 19.115], [6.683, 4.936, 25.823], [8.746, 2.939, 16.766], [0.403, 7.635, 24.104], [5.531, 9.977, 24.789], [1.084, 4.7, 19.608], [3.824, 0.046, 22.055], [7.445, 2.801, 23.89], [8.695, 6.275, 18.936], [9.402, 2.27, 21.065], [3.087, 4.936, 19.122], [2.023, 2.597, 23.724], [8.676, 0.708, 15.685], [2.775, 0.669, 23.552], [6.096, 8.005, 24.96], [4.896, 5.371, 17.039], [9.632, 7.672, 20.106], [3.545, 7.763, 22.448], [6.416, 0.39, 23.172], [4.657, 4.221, 23.826], [0.069, 8.706, 18.71], [3.544, 6.666, 25.351], [2.958, 4.194, 22.796], [1.47, 3.668, 17.696], [2.954, 0.857, 20.498], [8.58, 9.392, 24.251], [9.924, 0.926, 23.695], [6.503, 8.628, 21.614], [8.936, 2.521, 25.929], [2.617, 7.284, 9.726], [1.872, 5.76, 23.317], [4.491, 1.412, 24.376], [2.399, 1.864, 17.542], [1.352, 3.791, 21.364], [8.213, 1.05, 24.81], [2.785, 7.467, 17.29], [10.231, 9.39, 23.11], [8.337, 4.177, 25.024], [8.757, 5.2, 21.684], [1.344, 1.02, 21.697], [0.693, 6.009, 17.833], [2.494, 7.793, 24.107], [1.49, 9.724, 23.856], [6.715, 6.642, 18.308], [0.814, 7.935, 17.095], [4.954, 7.415, 19.421], [6.91, 0.663, 11.119], [9.306, 7.749, 16.233], [3.137, 9.547, 12.796], [9.312, 0.902, 18.122], [7.601, 8.357, 19.443], [2.602, 6.874, 12.863], [9.138, 7.708, 22.194], [6.385, 5.246, 19.802], [5.794, 3.313, 18.136], [4.284, 9.015, 18.111], [9.348, 1.556, 16.764], [1.8, 6.356, 14.006], [5.225, 3.848, 16.832], [8.748, 4.818, 13.406], [8.616, 7.532, 13.615], [3.737, 3.325, 16.626], [9.578, 8.983, 14.747], [7.39, 10.207, 13.569], [5.772, 8.225, 17.151], [5.735, 10.065, 19.616], [4.631, 0.625, 14.295], [6.49, 1.411, 14.73], [6.93, 9.466, 20.345], [4.137, 5.184, 21.377], [2.161, 1.244, 14.36], [2.977, 8.364, 11.074], [0.391, 1.637, 16.198], [1.316, 0.322, 11.118], [2.601, 5.632, 15.104]]}, "structure_after_r2SCAN": {"cell_angstrom": [10.5, 10.5, 31.0], "elements": "Si O O Si Si Si Si O O Si Si O Si O O O O O O Si O O Si O O O O Si O Si O Si O O O O O O Si O O O Si O Si O Si Si O Si O Si Si O O Si O O O O O O O Si O Si O O O O O O O O O O Hf O O O O O O Hf Hf O Hf Hf Hf Hf O Hf O O Hf Hf Hf O O O O O O Hf Hf O O O O O O O Hf O O Hf O O O O O Hf O Hf O O O O O O O Hf O Hf O Hf Hf O O O Hf O Hf Hf O O O O O O O O O O U P P P O O O U O O O O U P O O U O O O", "tags": "111001111100101010001101100110101000101010111000011100101001101101110101111211211211111112111211211121221121112122111221211122121221121121112211111111111111111111111111111111", "positions_angstrom": [[0.617, 1.304, 14.58], [3.448, 4.194, 10.425], [4.288, 9.626, 9.603], [3.596, 3.694, 6.411], [5.059, 10.08, 8.231], [8.368, 6.1, 12.708], [10.036, 5.582, 10.277], [10.469, -0.023, 13.931], [10.424, 2.632, 13.989], [2.292, 1.562, 11.033], [6.963, 6.134, 7.998], [6.933, 4.547, 8.289], [0.096, 9.807, 10.824], [4.485, 0.013, 5.02], [6.861, 6.096, 12.15], [4.47, 0.942, 7.534], [1.395, 2.854, 11.385], [0.477, 1.61, 7.678], [4.698, 9.013, 7.083], [1.615, 8.083, 6.87], [0.957, 7.257, 14.821], [10.318, 6.452, 8.995], [4.222, 6.594, 6.364], [9.29, 4.298, 9.571], [7.496, 3.272, 10.737], [10.227, 4.294, 7.02], [6.672, 10.283, 8.397], [7.727, 9.945, 11.922], [5.936, 3.25, 15.652], [5.058, 1.201, 6.017], [9.218, 6.378, 11.379], [3.952, 9.093, 5.619], [9.971, 10.404, 9.471], [4.401, 7.62, 5.083], [2.312, 8.982, 5.66], [0.42, 6.954, 6.797], [0.866, 8.407, 10.906], [8.428, 6.353, 7.296], [4.02, 3.032, 9.405], [5.656, 6.439, 7.106], [4.871, 7.412, 11.349], [4.059, 3.789, 7.958], [3.346, 0.467, 13.432], [2.946, 1.787, 9.573], [7.895, 3.546, 9.175], [4.502, 2.638, 5.567], [7.608, 0.792, 7.498], [0.862, 3.185, 7.495], [8.03, 2.126, 8.37], [6.418, 7.2, 11.008], [3.393, -0.197, 17.249], [1.829, 4.101, 10.435], [9.959, 5.845, 7.536], [2.048, 3.235, 6.394], [9.335, 9.843, 11.827], [10.395, 0.1, 7.931], [6.799, 6.839, 9.471], [1.39, 3.783, 8.921], [3.802, 5.15, 5.762], [7.159, 8.58, 11.358], [3.462, 1.446, 12.152], [8.996, 0.065, 7.069], [10.188, 4.672, 15.666], [6.481, 2.136, 11.226], [0.916, 9.347, 7.67], [10.184, 4.246, 14.147], [5.317, 2.379, 10.122], [6.341, 2.261, 12.89], [6.688, 1.162, 6.182], [0.959, 5.309, 10.963], [2.917, 7.122, 7.278], [3.04, 9.247, 19.651], [1.295, 0.81, 19.163], [3.865, 2.309, 21.724], [6.21, 0.647, 16.32], [6.678, 0.041, 26.097], [2.696, 5.02, 17.224], [0.54, 9.367, 16.15], [8.608, 5.817, 24.457], [0.434, 6.043, 20.861], [0.915, 5.079, 13.486], [9.872, 3.777, 23.716], [3.623, 1.901, 19.208], [10.048, 0.32, 20.144], [9.265, 4.642, 17.394], [6.047, 6.067, 23.114], [4.727, 3.487, 20.11], [8.031, 3.682, 20.52], [0.113, 2.192, 22.771], [5.206, 5.618, 24.967], [10.371, 9.168, 21.231], [5.579, 1.922, 23.071], [8.007, 10.142, 20.76], [3.518, 9.209, 24.925], [4.89, 6.695, 21.559], [10.236, 5.672, 23.022], [7.544, 7.396, 23.751], [6.346, 2.669, 21.203], [7.46, 5.214, 16.981], [9.646, 3.682, 19.204], [6.59, 4.619, 25.941], [8.717, 2.641, 16.775], [0.31, 7.318, 24.221], [5.438, 9.66, 24.907], [1.028, 4.413, 19.733], [3.749, -0.24, 22.17], [7.352, 2.484, 24.008], [8.694, 6.045, 18.96], [9.356, 1.945, 21.147], [3.024, 4.659, 19.232], [1.93, 2.28, 23.842], [8.685, 0.348, 15.813], [2.682, 0.352, 23.67], [6.004, 7.688, 25.077], [4.875, 5.112, 17.181], [9.568, 7.379, 20.241], [3.467, 7.451, 22.57], [6.323, 0.073, 23.29], [4.564, 3.904, 23.944], [0.011, 8.458, 18.852], [3.451, 6.349, 25.469], [2.874, 3.882, 22.914], [1.428, 3.388, 17.793], [2.91, 0.593, 20.613], [8.486, 9.075, 24.368], [9.83, 0.609, 23.812], [6.428, 8.324, 21.775], [8.843, 2.204, 26.046], [2.817, 7.075, 9.827], [1.779, 5.443, 23.435], [4.398, 1.095, 24.494], [2.391, 1.595, 17.64], [1.266, 3.489, 21.474], [8.12, 0.733, 24.928], [2.769, 7.22, 17.477], [10.139, 9.069, 23.244], [8.244, 3.86, 25.142], [8.69, 4.86, 21.766], [1.266, 0.736, 21.774], [0.669, 5.739, 17.904], [2.401, 7.476, 24.225], [1.397, 9.407, 23.973], [6.691, 6.33, 18.413], [0.814, 7.689, 17.28], [4.913, 7.111, 19.539], [7.093, 0.656, 11.071], [9.301, 7.603, 16.323], [3.111, 9.48, 12.851], [9.328, 0.674, 18.228], [7.534, 8.026, 19.616], [2.628, 6.777, 12.969], [9.045, 7.384, 22.305], [6.37, 4.919, 19.896], [5.75, 3.01, 18.213], [4.281, 8.73, 18.262], [9.342, 1.266, 16.843], [1.843, 6.195, 14.094], [5.188, 3.595, 16.932], [8.813, 4.693, 13.397], [8.702, 7.386, 13.687], [3.698, 3.081, 16.715], [9.668, 8.798, 14.857], [7.439, 10.196, 13.526], [5.757, 7.959, 17.297], [5.708, 9.782, 19.781], [4.697, 0.54, 14.281], [6.545, 1.315, 14.699], [6.89, 9.152, 20.511], [4.068, 4.883, 21.492], [2.209, 1.133, 14.449], [3.041, 8.283, 11.1], [0.38, 1.394, 16.274], [1.346, 0.292, 11.192], [2.621, 5.483, 15.216]]}, "run_times": ["melt and quench of 2 cells with the learned potential PET-MAD, 64 runs (174 atoms): 2,369 to 5,615 s each on 4 vCPUs (AMD EPYC, Intel Xeon).", "r²SCAN relaxation, 128 runs (174 atoms): 483 to 8,116 s each on 16 vCPUs (AMD EPYC, Intel Xeon).", "HSE06 single point, 4 runs (174 atoms): 619 to 844 s each on 16 vCPUs (AMD EPYC)."]}